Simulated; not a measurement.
{"material": "amorphous Dy₀.₆In₀.₄O₁.₅ on 4H-SiC", "family": "amorphous insulators on GaN and silicon carbide", "design": {"channel": "4H-SiC", "host": "Dy", "guest": "In", "share": 0.4, "nitrogen": 0}, "what": "one cell of amorphous Dy₀.₆In₀.₄O₁.₅", "formula": "Dy25In17O63", "method": "Quenched from the melt with the learned potential PET-MAD, which also gave the vibrations, and relaxed with its cell in r²SCAN (our DFT code). The gap with vibrations is from one snapshot, so its difference from the gap at rest is noisy. A gap is at Γ. It passes over one filled level for every 20 anions, and up to as many empty ones that are spread over fewer than ten atoms. The optical permittivity is from r²SCAN in VASP.", "check_against_measurements": {"summary": "Barriers for holes were compared with 18 photoemission values from three groups, mostly of simple oxides on GaN. A change of insulator within one group's values was 0.63 eV off, against 1.03 eV for predicting no change, but among the metal oxides alone it was hardly better than predicting no change. Barriers for electrons failed the same check (1.6 eV off, no better than no change), and oxynitrides, the interface's own dipole and the other properties are unchecked.", "properties": {"barrier for holes": {"bar": "missed, with an error in a change of 0.63 eV, where 0.5 was allowed and predicting no change gives 1.03", "least_change_taken_as_resolved": "0.65 eV"}}, "failed": {"barrier for electrons": "an error in a change of 1.63 eV, against a bar of 0.50 and 1.60 for predicting no change"}}, "known_limit": "Against 12 measured cases on GaN and SiC, ten of this method's conduction edges were within about 0.8 eV, as often high as low. MgO's was about 3 eV too low, and that of an oxide of Al and Ti 1.5 eV too high. So a change in the barrier for electrons between insulators was no better than predicting none. Where our DFT code holds a lanthanide's 4f shell in the core, it uses pslibrary's PAW files with an added f projector. That projector was set by agreement with VASP, so a repeat in VASP isn't wholly independent.", "caveats": ["The learned potential treated Dy as Y. DFT has Dy with its 4f shell in the core, so the edges leave out any 4f levels.", "By our own rule, a cell is partly crystallised if its cations' strongest Bragg peak is over half a perfect crystal's. Glassy ones have 0.15 to 0.4 of it, and some lie between.", "The hybrid's gaps of these glasses can miss those of real films by about 2 eV either way. Silica's is 9.9 eV against a measured 8.9 (Afanas'ev and Stesmans, 2000), and MgO's barriers on GaN are 2.3 eV for holes and 0.1 for electrons, against a measured 1.2 and 2.8 (Supardan and colleagues, 2019)."], "quench_ps": 14.4, "partly_crystallised": false, "density_g_cm3": 7.781, "optical_permittivity_zz": 4.108, "gap_ev": {"r2scan": 2.518, "hse06": 3.482, "dielectric_dependent_pbe0": 4.154, "dielectric_dependent_pbe0_with_vibrations": 3.933}, "cations": {"Dy": {"anions_around": 6.56, "median_bond_angstrom": 2.298}, "In": {"anions_around": 5.235, "median_bond_angstrom": 2.146}}, "largest_force_left_ev_angstrom": 0.091, "structure_from_learned_potential": {"lattice_angstrom": [[11.576, 0.0, 0.0], [0.0, 11.576, 0.0], [0.0, 0.0, 11.576]], "sites_fractional": [["Dy", 0.6489, 0.8038, 0.2598], ["O", 0.1726, 0.0007, 0.4004], ["O", 0.0333, 0.7482, 0.5835], ["Dy", 0.2528, 0.1604, 0.4854], ["In", 0.8458, 0.9337, 0.0023], ["O", 0.9312, 0.9888, 0.393], ["O", 0.9375, 0.1595, 0.1801], ["In", 0.0356, 0.9864, 0.7916], ["O", 0.0686, 0.4826, 0.3385], ["O", 0.7481, 0.9478, 0.1615], ["O", 0.3085, 0.3376, 0.4722], ["O", 0.6611, 0.0238, 0.6743], ["O", 0.6754, 0.471, 0.4162], ["O", 0.3126, 0.8195, 0.4472], ["In", 0.4677, 0.4177, 0.4612], ["Dy", 0.1651, 0.8763, 0.5454], ["In", 0.4847, 0.2778, 0.8906], ["O", 0.5917, 0.7402, 0.44], ["Dy", 0.329, 0.9415, 0.3076], ["Dy", 0.0377, 0.2232, 0.0037], ["O", 0.2227, 0.0297, 0.6499], ["Dy", 0.7998, 0.0789, 0.2941], ["Dy", 0.6084, 0.9031, 0.8221], ["In", 0.1034, 0.6677, 0.742], ["O", 0.0363, 0.3949, 0.1039], ["O", 0.1534, 0.0922, 0.8768], ["O", 0.4514, 0.0313, 0.823], ["Dy", 0.1366, 0.4201, 0.502], ["O", 0.8603, 0.2356, 0.6819], ["O", 0.7687, 0.7781, 0.6134], ["O", 0.426, 0.0947, 0.1036], ["O", 0.9871, 0.8886, 0.1198], ["Dy", 0.5402, 0.169, 0.6554], ["Dy", 0.5857, 0.5045, 0.7688], ["O", 0.1221, 0.2483, 0.6214], ["In", 0.3624, 0.7101, 0.8319], ["O", 0.0859, 0.2238, 0.3869], ["O", 0.4372, 0.0575, 0.5343], ["O", 0.8328, 0.7463, 0.3743], ["In", 0.669, 0.3533, 0.2695], ["Dy", 0.2667, 0.4383, 0.9337], ["O", 0.1267, 0.3335, 0.8598], ["Dy", 0.1403, 0.5328, 0.1836], ["Dy", 0.1414, 0.7803, 0.0269], ["In", 0.8177, 0.6666, 0.7701], ["In", 0.5348, 0.1226, 0.383], ["O", 0.3822, 0.5673, 0.3885], ["Dy", 0.2978, 0.041, 0.9887], ["O", 0.6568, 0.9819, 0.3944], ["O", 0.9476, 0.3887, 0.542], ["In", 0.6498, 0.696, 0.9955], ["Dy", 0.3418, 0.2477, 0.1711], ["Dy", 0.966, 0.1675, 0.5331], ["Dy", 0.7715, 0.1983, 0.8505], ["O", 0.3137, 0.8454, 0.9444], ["O", 0.986, 0.9896, 0.6217], ["O", 0.8234, 0.2395, 0.4037], ["O", 0.728, 0.5584, 0.9041], ["O", 0.4895, 0.892, 0.2327], ["O", 0.063, 0.821, 0.8528], ["O", 0.3252, 0.2492, 0.9655], ["O", 0.9307, 0.0721, 0.9158], ["O", 0.7523, 0.5393, 0.6486], ["O", 0.5362, 0.6705, 0.14], ["O", 0.7747, 0.8015, 0.8859], ["O", 0.7633, 0.6952, 0.1372], ["O", 0.2781, 0.676, 0.143], ["O", 0.6248, 0.2302, 0.9807], ["In", 0.904, 0.8561, 0.516], ["O", 0.6364, 0.3133, 0.7431], ["O", 0.4904, 0.3745, 0.2645], ["In", 0.3769, 0.9514, 0.6799], ["In", 0.2257, 0.2102, 0.764], ["O", 0.2167, 0.6237, 0.8945], ["O", 0.7097, 0.0278, 0.9223], ["In", 0.913, 0.7489, 0.2109], ["O", 0.1777, 0.1546, 0.124], ["O", 0.4957, 0.5299, 0.6052], ["O", 0.8917, 0.3322, 0.9141], ["O", 0.2771, 0.7636, 0.6808], ["O", 0.3911, 0.2558, 0.7281], ["O", 0.4464, 0.4578, 0.8882], ["O", 0.5041, 0.8289, 0.655], ["Dy", 0.4193, 0.5462, 0.2115], ["Dy", 0.4199, 0.6909, 0.5273], ["O", 0.5376, 0.6913, 0.8407], ["O", 0.5798, 0.2645, 0.4922], ["In", 0.6321, 0.8965, 0.5477], ["O", 0.013, 0.6448, 0.1023], ["Dy", 0.6019, 0.0592, 0.0766], ["O", 0.5608, 0.8667, 0.0064], ["Dy", 0.959, 0.3317, 0.2823], ["Dy", 0.8785, 0.4901, 0.0217], ["In", 0.7275, 0.6295, 0.4896], ["Dy", 0.7602, 0.3539, 0.5576], ["O", 0.228, 0.9211, 0.146], ["O", 0.638, 0.1735, 0.2405], ["O", 0.2913, 0.4323, 0.1242], ["O", 0.1366, 0.5089, 0.6652], ["Dy", 0.077, 0.0417, 0.2394], ["O", 0.3645, 0.1326, 0.327], ["O", 0.8073, 0.4124, 0.1812], ["In", 0.4113, 0.8026, 0.0944], ["Dy", 0.9897, 0.3929, 0.7384], ["O", 0.9598, 0.5732, 0.8217]]}, "structure_after_r2scan": {"lattice_angstrom": [[11.897, 0.087, 0.11], [0.087, 11.125, -0.389], [0.11, -0.389, 11.339]], "sites_fractional": [["Dy", 0.6543, 0.807, 0.2653], ["O", 0.1911, 0.9688, 0.392], ["O", 0.0443, 0.7273, 0.5622], ["Dy", 0.2525, 0.138, 0.493], ["In", 0.8501, 0.9491, 0.9825], ["O", 0.9487, 0.9469, 0.3456], ["O", 0.9397, 0.1824, 0.1918], ["In", 0.049, 0.9937, 0.7747], ["O", 0.0541, 0.4828, 0.3502], ["O", 0.7567, 0.9345, 0.1516], ["O", 0.2868, 0.3324, 0.4252], ["O", 0.6679, 0.0331, 0.6918], ["O", 0.7425, 0.4435, 0.3957], ["O", 0.3211, 0.7531, 0.4068], ["In", 0.4283, 0.3808, 0.5212], ["Dy", 0.186, 0.8404, 0.5274], ["In", 0.4764, 0.3152, 0.9972], ["O", 0.5962, 0.7331, 0.4358], ["Dy", 0.3348, 0.9014, 0.2799], ["Dy", 0.023, 0.2356, 0.0122], ["O", 0.2322, 0.9968, 0.6515], ["Dy", 0.811, 0.0751, 0.2891], ["Dy", 0.6088, 0.9119, 0.8236], ["In", 0.0923, 0.6658, 0.7353], ["O", 0.0587, 0.4396, 0.0787], ["O", 0.1549, 0.0954, 0.881], ["O", 0.4505, 0.0436, 0.827], ["Dy", 0.1242, 0.4067, 0.5042], ["O", 0.8557, 0.2422, 0.6869], ["O", 0.7774, 0.7696, 0.6043], ["O", 0.4327, 0.1593, 0.0985], ["O", 0.9919, 0.9251, 0.0891], ["Dy", 0.5176, 0.1541, 0.6779], ["Dy", 0.5814, 0.4931, 0.7947], ["O", 0.1134, 0.2397, 0.6321], ["In", 0.3443, 0.6049, 0.788], ["O", 0.0908, 0.2024, 0.398], ["O", 0.4762, 0.0175, 0.5297], ["O", 0.8303, 0.7354, 0.3626], ["In", 0.6659, 0.3544, 0.195], ["Dy", 0.2294, 0.4402, 0.9713], ["O", 0.1147, 0.3335, 0.8665], ["Dy", 0.1292, 0.5625, 0.2115], ["Dy", 0.1437, 0.8057, 0.0162], ["In", 0.8039, 0.66, 0.753], ["In", 0.5388, 0.0978, 0.3799], ["O", 0.4527, 0.5223, 0.4112], ["Dy", 0.2967, 0.0707, 0.9976], ["O", 0.6928, 0.9716, 0.4007], ["O", 0.9444, 0.3865, 0.5423], ["In", 0.6617, 0.7091, 0.0017], ["Dy", 0.3224, 0.2726, 0.2317], ["Dy", 0.9651, 0.1604, 0.5416], ["Dy", 0.7634, 0.2092, 0.8536], ["O", 0.3064, 0.8684, 0.9199], ["O", 0.9929, 0.9771, 0.6028], ["O", 0.8289, 0.2124, 0.4289], ["O", 0.7248, 0.5601, 0.8996], ["O", 0.5168, 0.9422, 0.2469], ["O", 0.061, 0.8255, 0.8398], ["O", 0.3225, 0.2609, 0.926], ["O", 0.9254, 0.0858, 0.8902], ["O", 0.7093, 0.5345, 0.6421], ["O", 0.5434, 0.6798, 0.1452], ["O", 0.7659, 0.8071, 0.8772], ["O", 0.7864, 0.6894, 0.1239], ["O", 0.2993, 0.7176, 0.1488], ["O", 0.6441, 0.2792, 0.0117], ["In", 0.9128, 0.837, 0.5008], ["O", 0.6269, 0.3054, 0.747], ["O", 0.4948, 0.3935, 0.181], ["In", 0.3554, 0.9045, 0.7436], ["In", 0.2305, 0.2198, 0.7682], ["O", 0.2071, 0.6247, 0.9031], ["O", 0.7025, 0.0465, 0.9402], ["In", 0.91, 0.8027, 0.2052], ["O", 0.1824, 0.1933, 0.1287], ["O", 0.449, 0.5236, 0.6548], ["O", 0.8901, 0.3442, 0.9183], ["O", 0.2856, 0.7366, 0.6674], ["O", 0.3549, 0.2451, 0.64], ["O", 0.4213, 0.4697, 0.9095], ["O", 0.512, 0.8212, 0.6694], ["Dy", 0.4204, 0.5718, 0.2356], ["Dy", 0.4398, 0.6826, 0.5317], ["O", 0.4997, 0.6846, 0.8656], ["O", 0.5654, 0.2583, 0.5051], ["In", 0.6273, 0.9035, 0.5523], ["O", 0.0279, 0.6845, 0.1188], ["Dy", 0.591, 0.0564, 0.0964], ["O", 0.5555, 0.8748, 0.0093], ["Dy", 0.9137, 0.3583, 0.3249], ["Dy", 0.8883, 0.5218, 0.027], ["In", 0.7345, 0.6173, 0.4713], ["Dy", 0.7389, 0.3357, 0.5633], ["O", 0.2246, 0.9523, 0.1367], ["O", 0.6501, 0.1755, 0.25], ["O", 0.2814, 0.4582, 0.1631], ["O", 0.1594, 0.5008, 0.6747], ["Dy", 0.0895, 0.0614, 0.2434], ["O", 0.3636, 0.1141, 0.3339], ["O", 0.8223, 0.4197, 0.1677], ["In", 0.4168, 0.7614, 0.0192], ["Dy", 0.9835, 0.383, 0.7463], ["O", 0.9486, 0.5784, 0.8068]]}, "run_times": ["r²SCAN and HSE06 on the channel's crystal in our DFT code (8 atoms): 8 s on 16 vCPUs (Intel Xeon).", "melt, quench and vibrations of the glass with PET-MAD, 6 runs (105 atoms): 1,919 to 2,367 s each on 4 vCPUs (AMD EPYC).", "r²SCAN relaxation of the glass in our DFT code, 6 runs (105 atoms): 134 to 602 s each on 16 vCPUs (AMD EPYC, Intel Xeon).", "levels of the glass in our DFT code, once with HSE06 and twice with dielectric-dependent PBE0, 6 runs (105 atoms): 254 to 641 s each on 16 vCPUs (AMD EPYC, Intel Xeon).", "melt and quench of the insulator on the channel with PET-MAD, 10 runs (280 atoms): 1,009 to 1,487 s each on 16 vCPUs (AMD EPYC).", "r²SCAN relaxation of the stack in our DFT code, 10 runs (376 atoms): 245 to 602 s each on 16 vCPUs (AMD EPYC, Intel Xeon)."]}